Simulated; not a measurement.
{"formula": "Cs2NaLi3As2", "space_group": "Pm", "property": "spin–orbit splittings at the band edges", "method": {"name": "r²SCAN with spin–orbit coupling", "program": "dft", "known_error": "In our tests on 11 semiconductors with no atom heavier than tellurium, r²SCAN's split-off energies were typically 5% under the measured ones (in Carrier and Wei, arXiv:cond-mat/0403409), while its gaps are usually too narrow, and its spin splittings have had only one test against measurement (Sakano et al., arXiv:1205.3005)."}, "notes": ["The bands, and so the gap, were made self-consistent with spin–orbit coupling, with no atom moved."], "caution": "The crystal's structure or ground state is in some doubt; see the notes after the results.", "values": {"r²SCAN_gap_without_the_coupling_eV": 1.02, "r²SCAN_gap_with_the_coupling_eV": 1.01, "valence_top_at": "Γ", "conduction_bottom_at": "Γ", "valence_spin_splitting_meV": 0, "valence_spin_splitting_coefficient_α_eV_Å": 0.11, "conduction_spin_splitting_meV": 0, "conduction_spin_splitting_coefficient_α_eV_Å": "under 0.05"}, "structure": {"cell": {"a": 6.803, "b": 4.612, "c": 7.158, "beta": 91.1}, "sites": [["Cs", "1a", 0, 0, 0], ["Cs", "1b", 0.1928, 0.5, 0.4687], ["Na", "1a", 0.4798, 0, 0.7888], ["Li", "1a", 0.5384, 0, 0.1858], ["Li", "1b", 0.6843, 0.5, 0.3201], ["Li", "1b", 0.6988, 0.5, 0.6922], ["As", "1a", 0.7557, 0, 0.4941], ["As", "1b", 0.4801, 0.5, 0.0139]], "relaxed_in": "r²SCAN+rVV10", "starting_structure": "a calculated one from the Open Quantum Materials Database"}, "ground_state": {"method": "r²SCAN+rVV10", "program": "dft", "energy_above_hull_meV_per_atom": 28, "magnetic_order": "none"}, "notes_on_the_results": {"notes": ["Without the coupling, neither edge is a threefold level that lies clear of the other bands, so no split-off energy is given.", "Spins at the valence edge: the band's two branches lie within 1 meV of each other. Near Γ they part by 2αk, with a linear coefficient α of 0.11 eV Å along [0 1 0] and next to nothing across it. The spins keep mostly to one axis, roughly along [2 0 −3]. Their component along it makes up 99% of their squared length, with each direction of k weighted by its splitting squared. Rashba's pattern makes up 52% of the spins' squared length, with the same weights.", "Spins at the conduction edge: the band's two branches lie within 1 meV of each other. Near Γ they have no splitting that is linear in k, or one with a coefficient under 0.05 eV Å. The fit gives about 0.025, which is too small to be resolved here.", "The remaining notes are on the crystal's structure and ground state.", "At its size, the gap in r²SCAN+rVV10 is typically 20 to 40% too narrow, by our tests, and can be under half the real one."]}, "run_times": {"this_property": ["r²SCAN single point, 2 runs (8 atoms): 9 s (48 k-points) and 38 s (180 k-points) on 4 vCPUs (Intel Xeon).", "r²SCAN single point with band energies, 2 runs (8 atoms, 48 k-points): 15 s (bands at 94 k-points) and 18 s (bands at 20 k-points) on 4 vCPUs (Intel Xeon).", "r²SCAN+SOC single point with band energies (8 atoms, 48 k-points, with a search for the band edges over many further k-points): 53 s on 16 vCPUs (Intel Xeon).", "Together these used 19 vCPU-minutes."]}}